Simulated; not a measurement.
{"formula": "ZrTa2N4", "space_group": "Cmcm", "property": "band gap", "method": {"name": "HSE06, without phonons or spin–orbit coupling, but for the values that name the coupling", "program": "dft", "known_error": "In our tests HSE06 closed several narrow gaps, of up to 0.3 eV, and an optical one of 0.75 eV. A zero can also be false where the real crystal has a lower symmetry."}, "notes": ["The calculation keeps the crystal's symmetry, so it could miss a gap that needs orbitals or charges to order, or atoms to pair."], "structure": {"cell": {"a": 3.027, "b": 10.075, "c": 10.265}, "sites": [["Zr", "4c", 0, 0.1244, 0.25], ["Ta", "8f", 0, 0.3717, 0.0717], ["N", "4a", 0, 0, 0], ["N", "4c", 0, 0.4628, 0.25], ["N", "8f", 0, 0.2738, 0.6183]], "relaxed_in": "r²SCAN", "starting_structure": "a calculated one from the Alexandria database"}, "values": {"band_gap_eV": 0.0, "band_gap_with_spin_orbit_eV": 0.0}, "ground_state": {"method": "r²SCAN", "program": "dft", "energy_above_hull_meV_per_atom": 35, "band_gap_eV": 0.0, "band_gap_with_spin_orbit_eV": 0.0, "magnetic_order": "none"}, "notes_on_the_results": {"notes": ["When HSE06 is made self-consistent with spin–orbit coupling, there is still no gap."]}, "run_times": {"this_property": ["HSE06 single point with band energies (14 atoms, 96 k-points, bands at 7 k-points): 3.9 min on 16 vCPUs (Intel Xeon).", "HSE06 single point (14 atoms, 96 k-points): 59 s on 16 vCPUs (Intel Xeon Platinum 8175M).", "r²SCAN+SOC single point with band energies (14 atoms, 192 k-points, with a search for the band edges over many further k-points): 23 s on 16 vCPUs (AMD EPYC).", "HSE06+SOC single point with band energies (14 atoms, 96 k-points, bands at 3 k-points): 9.8 min on 16 vCPUs (AMD EPYC).", "Together these used 4.0 vCPU-hours."]}}